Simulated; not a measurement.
{"formula": "Bi3O4Cl", "space_group": "C2/c", "property": "Seebeck coefficient against doping and temperature", "of": {"carriers": "electrons"}, "method": {"name": "Boltzmann equation at a constant relaxation time, on HSE06's bands with spin–orbit coupling, as our own script fitted them to its levels and r²SCAN's", "program": "The DFT code and BoltzTraP2 26.3.1", "known_error": "In our only tests with gaps over 1 eV in r²SCAN, on three oxides and TiCoSb, whose gaps reach 2.2 eV, it fell short of all 14 measured coefficients, typically by a third. Our checks add no k-points between the lines that a note describes, so a value can occasionally be off by several times what they show, above all where many bands cross near an edge, as in a supercell."}, "notes": ["Each mass is that of one parabolic band with as many electrons and the same conductivity or Seebeck coefficient.", "The values without an axis are for grains of all orientations side by side. In so low a symmetry the axes are the conductivity's principal ones, which are found anew at each doping and temperature.", "While one sign of carrier conducts, the coefficient depends on how the relaxation time changes with energy, and not on its length. The second set of values has scattering in proportion to the density of states, which in doped crystals missed measurements by more, nearly always falling short, and sometimes had the wrong sign.", "The highest power factor is sought among the dopings of 10¹⁷ to 10²¹ per cm³ that give the coefficient the carriers' own sign, and leave the Fermi level within 0.5 eV of the gap.", "Doping only moves the Fermi level in the static crystal's bands, which is crude at 10²¹ per cm³. Phonon drag and polarons are left out, and whether the crystal can be so doped or so heated isn't calculated.", "The remaining notes are on the crystal's structure and ground state.", "With spin–orbit coupling a gap in r²SCAN is usually too narrow, so it needn't be nearer the real one than the gap without."], "values": {"net_doping_per_cm3": [1e+18, 1e+19, 1e+20, 1e+21], "seebeck_coefficient_microvolt_per_K": {"300 K": [-410, -226, -97, -29], "600 K": [-535, -341, -167, -60], "900 K": [-612, -415, -229, -91]}, "seebeck_coefficient_with_scattering_by_density_of_states_microvolt_per_K": {"300 K": [-328, -140, -24, 49], "600 K": [-437, -242, -77, 33], "900 K": [-514, -317, -133, 5]}, "seebeck_coefficient_by_axis_microvolt_per_K": {"best conducting": {"300 K": [-409, -226, -102, -19], "600 K": [-539, -344, -172, -47], "900 K": [-611, -414, -227, -76]}, "second": {"300 K": [-414, -232, -106, -19], "600 K": [-544, -349, -174, -51], "900 K": [-617, -420, -232, -87]}, "third": {"300 K": [-404, -219, -71, -95], "600 K": [-513, -318, -142, -116], "900 K": [-604, -407, -226, -135]}}, "conductivity_over_relaxation_time_1e18_per_ohm_m_s": {"300 K": [0.058, 0.56, 4.3, 16], "600 K": [0.041, 0.4, 3.4, 15], "900 K": [0.027, 0.27, 2.4, 13]}, "conductivity_over_relaxation_time_by_axis_1e18_per_ohm_m_s": {"best conducting": {"300 K": [0.075, 0.72, 5.6, 23], "600 K": [0.054, 0.52, 4.5, 20], "900 K": [0.036, 0.36, 3.2, 17]}, "second": {"300 K": [0.059, 0.57, 4.7, 19], "600 K": [0.044, 0.43, 3.8, 17], "900 K": [0.03, 0.3, 2.7, 15]}, "third": {"300 K": [0.041, 0.39, 2.7, 6.5], "600 K": [0.025, 0.25, 1.9, 7.2], "900 K": [0.016, 0.15, 1.3, 7.1]}}, "fermi_level_above_the_conduction_band_bottom_eV": {"300 K": [-0.05, 0.01, 0.12, 0.32], "600 K": [-0.19, -0.06, 0.08, 0.29], "900 K": [-0.36, -0.18, 0.01, 0.25]}, "conductivity_mass_in_electron_masses": {"300 K": [0.48, 0.5, 0.65, 1.7], "600 K": [0.69, 0.7, 0.84, 1.9], "900 K": [1.0, 1.0, 1.2, 2.2]}, "seebeck_mass_in_electron_masses": {"300 K": [0.52, 0.56, 0.75, 0.98], "600 K": [0.69, 0.7, 0.77, 1.0], "900 K": [0.84, 0.84, 0.88, 1.1]}, "highest_power_factor_over_relaxation_time_1e10_W_per_m_K2_s": {"300 K": 4.2, "600 K": 9.4, "900 K": 14}, "doping_at_that_power_factor_per_cm3": {"300 K": 7e+19, "600 K": 1e+20, "900 K": 2e+20}, "seebeck_coefficient_at_that_power_factor_microvolt_per_K": {"300 K": -116, "600 K": -157, "900 K": -167}, "gap_of_these_bands_eV": 3.36}, "structure": {"cell": {"a": 19.452, "b": 5.692, "c": 5.73, "beta": 105.69}, "sites": [["Bi", "4e", 0, 0.704, 0.25], ["Bi", "8f", 0.1455, 0.2051, 0.4365], ["O", "8f", 0.0648, 0.4312, 0.4829], ["O", "8f", 0.0927, 0.039, 0.1082], ["Cl", "4c", 0.25, 0.25, 0]], "relaxed_in": "r²SCAN", "starting_structure": "a measured one from the Crystallography Open Database"}, "ground_state": {"method": "r²SCAN", "program": "dft", "energy_above_hull_meV_per_atom": 2, "magnetic_order": "none"}, "notes_on_the_results": {"notes": ["The bands are r²SCAN's, corrected by a fit to HSE06's own levels at 36 k-points. Near the edges the fit misses a point that is left out of it by about 3 meV, on average.", "The bands have a gap of 3.36 eV, against a gap of 2.75 eV in r²SCAN with spin–orbit coupling.", "Within 0.3 eV of their bottom, the conduction bands have minima at the zone-boundary point k = (1, 0, 0) (one valley) and at Γ (one valley, 0.08 eV higher). Here k is in the reciprocal axes of the conventional cell. Valleys with a barrier of under 15 meV between them count as one. Where two bands cross, the interpolation can make the crossing look like a valley.", "The sums count the calculated bands' states within 1.2 eV of the band edges, with BoltzTraP2's limit on the Fermi function's argument (fd._FD_XMAX) set to 60. For the second set, our script finds the mean squared velocity at each energy in bins of 0.005 meV, on up to eight randomly shifted k-meshes.", "BoltzTraP2 interpolated the bands from 744 k-points that symmetry leaves distinct, and misses further points near the edges by about 1 meV. The crystal's lattice planes lie up to 9.4 Å apart, so each k-point near a band edge was put on a line of 16 across the zone, at right angles to those planes. As a check, the sums were repeated with lines of half as many, and with a Fourier series that is smoother from one line to the next, each time with other random shifts. That changes the given tables of Seebeck coefficients and conductivities by 1% or less, with a coefficient's size taken as at least 86 μV/K and at most 500.", "The remaining notes are on the crystal's structure and ground state.", "Without spin–orbit coupling, a wide gap in r²SCAN of an oxide of Bi is typically within about 10% of the measured edge of absorption."]}, "run_times": {"this_property": ["r²SCAN+SOC single point with band energies, 6 runs (16 atoms, 36 k-points): from 12 s (bands at 6 k-points) to 51 s (bands at 83 k-points) on 16 vCPUs (AMD EPYC), summing to 2.7 min.", "Gaussian-process model of a hybrid's correction to the bands, 3 runs: 1 to 2 s each on 4 vCPUs (AMD EPYC), summing to 5 s.", "HSE06+SOC single point with band energies, 3 runs (16 atoms, 15 k-points, light settings): from 84 s (bands at 9 k-points) to 1.8 min (bands at 12 k-points) on 16 vCPUs (AMD EPYC), summing to 4.7 min.", "r²SCAN+SOC single point with band energies, 7 runs (16 atoms, 36 k-points): from 32 s (bands at 86 k-points) to 2.0 min (bands at 85 k-points) on 16 vCPUs (Intel Xeon), summing to 8.2 min.", "BoltzTraP2, band interpolation and Boltzmann transport, 3 runs (16 atoms, 10 bands): from 11 s (378 irreducible k-points) to 19 s (744 irreducible k-points) on 4 vCPUs (AMD EPYC), summing to 42 s.", "BoltzTraP2, band interpolation and search for valleys (16 atoms, 10 bands, 149 irreducible k-points): 3 s on 4 vCPUs (AMD EPYC).", "Together these used 4.2 vCPU-hours."]}}